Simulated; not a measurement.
{"formula": "LaSbS3", "space_group": "P2_1/c", "property": "band gap under pressure", "method": {"name": "r²SCAN+rVV10, from cells of slightly less and more volume with the shape and atoms relaxed, at 0 K", "program": "dft", "known_error": "In our tests of r²SCAN on nine mostly stiff crystals without moments, the gap's dE/d ln V was on average 1.0 eV from the measured one and its dE/dP 7 meV per GPa, though a soft crystal's error per GPa can be many times that."}, "notes": ["Its molecules, chains or layers are only weakly bound to one another, so the modulus, and any slope per GPa, is rough.", "The slopes leave out spin–orbit coupling, which can change them.", "The remaining notes are on the crystal's structure and ground state.", "The gap in r²SCAN+rVV10 is typically 20 to 30% too narrow, by our tests."], "caution": "The crystal's structure or ground state is in some doubt; see the notes after the results.", "structure": {"cell": {"a": 7.323, "b": 7.529, "c": 10.049, "beta": 111.98}, "sites": [["La", "4e", 0.0399, 0.2451, 0.1615], ["Sb", "4e", 0.4113, 0.6477, 0.6923], ["S", "4e", 0.1548, 0.6217, 0.1378], ["S", "4e", 0.2388, 0.052, 0.9913], ["S", "4e", 0.285, 0.5125, 0.858]], "relaxed_in": "r²SCAN+rVV10", "starting_structure": "a calculated one from the Alexandria database"}, "values": {"gap_slope_with_pressure_meV_per_GPa": -62.4, "gap_slope_with_log_volume_eV": 1.69, "least_direct_gap_slope_with_log_volume_eV": 1.74, "hydrostatic_bulk_modulus_GPa": 27.2}, "ground_state": {"method": "r²SCAN+rVV10", "program": "dft", "energy_above_hull_meV_per_atom": 36, "band_gap_eV": 1.81, "band_gap_with_spin_orbit_eV": 1.79, "magnetic_order": "none"}, "notes_on_the_results": {"notes": ["With 2% less and more volume (steps of 0.02 in ln V), and the shape and atoms relaxed, the pressure changes by +0.62 and −0.47 GPa, which is a bulk modulus of 27.2 GPa. Each 1% of volume changes a by 0.55%, b by 0.07% and c by 0.30%, and the angles too.", "The r²SCAN+rVV10 gap changes by −32 meV when squeezed and by +36 meV when stretched, so dE/d ln V is 1.69 eV and dE/dP is −62.4 meV per GPa.", "The least direct gap changes by −34 meV when squeezed and by +36 meV when stretched, so its dE/d ln V is 1.74 eV and its dE/dP is −64.0 meV per GPa.", "The remaining notes are on the crystal's structure and ground state.", "The crystal's relaxation moved far from the starting structure."]}, "run_times": {"this_property": ["r²SCAN+rVV10 relaxation in a fixed cell, 9 runs (20 atoms, 72 k-points): from 14 s (1 step) to 41 s (6 steps) on 16 vCPUs (AMD EPYC), summing to 4.2 min.", "r²SCAN+rVV10 single point with band energies, 3 runs (20 atoms, bands at 35 k-points): from 10 s (24 k-points) to 17 s (3×3×3 k-mesh) on 16 vCPUs (AMD EPYC), summing to 42 s.", "Together these used 79 vCPU-minutes."]}}